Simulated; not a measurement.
{"material": "amorphous SiO₂/largely crystalline HfO₂ with an oxide layer of 50% Ra and 50% Yb", "family": "dipole layers between amorphous silica and largely crystalline hafnia", "design": {"dopant": "Yb", "codopant": "Ra", "share": 50}, "added_cations_1e14_per_cm2": {"Ra": 3.63, "Yb": 3.63}, "method": "Learned potentials made this structure. NEP89 quenched the two films, and PET-MAD relaxed them, and then, with every mass set to 25 u, melted the middle of the stack at 5000 K, held it at 3200 K for 4.5 ps, cooled it to 1400 K in 9 ps and then to 100 K, and relaxed it. r²SCAN in VASP at 420 eV (PAW, Γ point, dipole correction) then relaxed it for up to 12 steps, towards 0.12 eV/Å. Atoms tagged 0 stayed where the potentials put them, and those tagged 2 moved as one body. A threshold shift is the vacuum step of a blank, which is the same stack with a layer of HfO₂, less this stack's. The learned potential is poor for open 4f shells, so it melted Lu in place of Yb, and only the DFT relaxation tells the two apart. There Yb is trivalent, with its 4f electrons held in the core, so their levels are left out of the gap. Our DFT code has no PAW file of Eu, Gd or Yb with 4f in the core, so VASP calculated these cells. The undoped ones are our DFT code's.", "check_against_measurements": "This method missed its check: for six elements, differences between mean shifts were 0.32 V off, where 0.25 was allowed and predicting no change gives 0.44. That supports a large change's direction, and not its size. The other quantities are unchecked. No measured shift was compared for Ra. No measured shift was compared for Yb.", "limits": "There is no silicon channel, gate metal or fixed charge, and the layer was put at the interface by hand. The potentials have no explicit long-range electrostatics. PET-MAD's energies favour large dipoles more than r²SCAN's do, so it probably exaggerates differences between layers. The slab's free faces can set its gap. The melt's height is fixed by an assumed volume for each oxide, which the added thickness mostly repeats.", "note": "This is one small glass. Its step scatters from glass to glass by 0.6 to 1.2 V, depending on the layer, so only the mean of many is a prediction. A state's shares are of its weight inside VASP's PAW spheres, and another division would give other shares.", "zero_of_the_shifts": "The blank only adds HfO₂ to HfO₂, which should shift nothing, yet its vacuum step lies 0.26 ± 0.05 V from that of the stack with no layer, for an unknown cause. So the zero of these shifts is unsure by about that much, and those from the blank were mostly more negative than the measured ones.", "threshold_shift_of_all_cells_V": {"mean": -0.791, "standard_error": 0.085, "cells": 128, "mean_from_the_stack_with_no_layer": -0.526}, "r2SCAN": {"vacuum_step_hafnia_less_silica_eV": 0.461, "slab_gap_eV": 3.626, "highest_filled_state_shares": {"O": 0.94, "Si": 0.0, "Hf": 0.06, "Yb": 0.0, "Ra": 0.0}, "lowest_empty_state_shares": {"O": 0.52, "Si": 0.3, "Hf": 0.02, "Yb": 0.13, "Ra": 0.02}, "threshold_shift_V": -2.045, "largest_force_left_eV_per_angstrom": 0.26, "dopants": {"Ra": {"effective_coordination_number": 5.38, "oxygen_bond_angstrom": 2.759, "share_of_its_oxygens_on_Si": 0.1, "share_of_its_oxygens_on_Hf": 0.9}, "Yb": {"effective_coordination_number": 4.87, "oxygen_bond_angstrom": 2.179, "share_of_its_oxygens_on_Si": 0.33, "share_of_its_oxygens_on_Hf": 0.6}}, "Si_O_Si_bridges": 46, "oxygens_on_one_Si": 4, "O_O_bonds": 0}, "structure_from_the_learned_potentials": {"cell_angstrom": [10.5, 10.5, 30.0], "elements": "O O Si O O O O Si O O O Si O O O Si O Si Si O O O O O O O Si O Si Si O O O Si O O Si O Si O Si O O O O Si O O Si O Si O O O O Si O O Si O O Si Si O O Si Si O Si Si O O O Hf O Hf O Hf Hf Hf Hf Hf O O O O O Hf O O O O O O O Hf O Hf O Hf O Hf O O Hf O Hf O Hf O O O Hf O O O O Hf O O O O O Hf O Hf Hf O O O Hf O Hf O O O O Hf O Hf O O O O O O Yb O Yb O O O Yb Ra Yb O Ra O Ra Ra O O", "tags": "011101100111100111110100110110010101000001100110000011000111101100001101111222121222221211121211222122211122121111222122121211211211111122222121111111111111111111", "positions_angstrom": [[8.967, 6.445, 8.476], [7.395, 6.72, 13.608], [1.566, 3.25, 12.016], [5.031, 6.868, 9.943], [9.405, 0.626, 8.362], [8.236, 4.157, 13.072], [9.198, 4.823, 10.583], [9.169, 3.607, 6.607], [5.308, 5.463, 5.648], [5.24, 3.234, 13.437], [8.565, 8.768, 12.628], [7.52, 7.6, 12.225], [3.488, 7.849, 11.882], [7.286, 8.563, 8.24], [1.901, 3.538, 7.889], [0.782, 0.338, 12.28], [8.195, 10.475, 10.592], [2.031, 4.357, 9.239], [9.576, 10.324, 9.741], [2.794, 9.545, 10.006], [4.008, 9.13, 7.729], [3.587, 4.788, 9.503], [6.119, 5.39, 8.081], [0.86, 5.498, 9.15], [4.273, 0.12, 11.824], [8.889, 2.31, 11.391], [3.455, 10.267, 8.724], [7.636, 0.649, 13.17], [3.153, 9.402, 11.57], [6.698, 5.622, 6.529], [3.082, 10.198, 5.567], [0.254, 0.292, 10.749], [2.336, 0.606, 7.901], [8.732, 9.95, 13.7], [7.866, 4.524, 6.182], [1.564, 1.73, 12.535], [9.377, 0.523, 6.735], [7.292, 7.122, 6.174], [1.704, 3.716, 6.286], [3.676, 7.601, 5.433], [1.979, 0.696, 6.306], [1.872, 9.676, 12.497], [5.934, 7.995, 12.11], [3.804, 6.419, 7.613], [4.608, 0.813, 9.247], [4.298, 3.899, 12.336], [6.328, 1.631, 11.149], [8.884, 2.026, 6.283], [8.414, 7.812, 9.15], [9.402, 3.874, 8.192], [4.685, 5.792, 8.804], [0.396, 0.261, 6.158], [1.6, 3.345, 10.423], [2.731, 4.086, 12.771], [2.661, 4.949, 5.724], [9.754, 5.168, 9.097], [0.123, 4.007, 5.925], [0.185, 3.934, 12.502], [7.781, 1.162, 11.581], [4.852, 5.45, 12.13], [7.9, 7.311, 10.656], [7.172, 8.71, 6.606], [9.168, 3.846, 11.854], [4.148, 2.77, 11.134], [8.358, 9.813, 6.237], [4.127, 9.036, 6.112], [3.829, 6.07, 6.03], [2.122, 2.226, 5.73], [4.811, 6.987, 11.528], [4.8, 1.321, 10.789], [5.762, 9.239, 5.94], [9.709, 8.761, 9.374], [8.593, 3.642, 18.358], [2.2, 1.649, 16.639], [2.04, 1.205, 18.521], [3.898, 9.461, 23.032], [0.397, 5.58, 24.512], [2.145, 1.625, 24.135], [3.549, 6.028, 16.649], [7.394, 4.217, 23.042], [5.752, 5.424, 20.376], [2.147, 6.877, 24.14], [9.136, 5.628, 22.56], [7.398, 8.025, 24.567], [9.134, 0.377, 22.549], [0.396, 8.023, 24.562], [3.738, 9.382, 20.945], [0.396, 4.214, 23.037], [7.584, 1.497, 20.348], [8.126, 5.329, 15.959], [7.324, 9.499, 20.93], [5.649, 8.347, 22.751], [5.122, 5.029, 15.79], [2.145, 5.626, 22.556], [3.076, 6.253, 18.561], [7.943, 5.575, 17.881], [7.394, 2.772, 24.564], [7.396, 9.463, 23.032], [9.143, 3.101, 22.748], [9.816, 6.293, 20.492], [9.145, 8.347, 22.748], [0.395, 9.462, 23.033], [7.39, 0.33, 24.506], [10.154, 1.629, 19.848], [6.888, 8.417, 19.258], [1.07, 7.107, 20.392], [9.142, 1.626, 24.134], [5.644, 3.1, 22.75], [2.282, 0.156, 20.274], [5.647, 5.629, 22.558], [7.777, 6.665, 19.969], [9.827, 6.075, 18.494], [8.824, 3.096, 20.207], [2.267, 10.245, 16.158], [3.898, 0.327, 24.505], [2.148, 3.098, 22.745], [0.396, 2.77, 24.557], [9.141, 0.004, 20.422], [5.643, 0.378, 22.546], [3.896, 8.022, 24.562], [10.396, 4.39, 20.804], [2.146, 8.348, 22.748], [3.182, 3.744, 17.08], [5.648, 6.876, 24.145], [7.293, 7.541, 17.436], [5.19, 3.28, 17.096], [5.644, 1.623, 24.135], [7.349, 4.256, 20.964], [3.732, 1.5, 20.565], [0.388, 0.33, 24.505], [5.58, 0.868, 20.212], [0.464, 9.734, 20.884], [3.015, 7.596, 20.036], [6.023, 4.879, 18.396], [5.532, 2.151, 18.663], [0.45, 2.328, 16.11], [7.393, 5.58, 24.522], [9.145, 6.878, 24.144], [3.893, 2.77, 24.564], [3.896, 4.214, 23.039], [2.143, 0.375, 22.552], [4.1, 4.542, 20.889], [3.896, 5.58, 24.514], [5.59, 9.931, 18.735], [4.596, 7.73, 16.363], [8.726, 9.513, 18.741], [5.618, 1.306, 14.502], [1.818, 6.412, 15.873], [4.227, 9.749, 16.941], [5.793, 9.919, 15.411], [5.176, 7.314, 19.946], [10.162, 0.163, 13.43], [6.664, 8.005, 15.489], [0.06, 4.672, 15.135], [6.734, 4.668, 14.432], [2.564, 9.067, 18.792], [0.484, 8.366, 17.176], [6.675, 2.687, 15.714], [8.649, 1.302, 17.0], [2.158, 3.758, 19.532], [8.503, 9.458, 15.189], [4.251, 1.58, 16.094]]}, "structure_after_r2SCAN": {"cell_angstrom": [10.5, 10.5, 30.0], "elements": "O O Si O O O O Si O O O Si O O O Si O Si Si O O O O O O O Si O Si Si O O O Si O O Si O Si O Si O O O O Si O O Si O Si O O O O Si O O Si O O Si Si O O Si Si O Si Si O O O Hf O Hf O Hf Hf Hf Hf Hf O O O O O Hf O O O O O O O Hf O Hf O Hf O Hf O O Hf O Hf O Hf O O O Hf O O O O Hf O O O O O Hf O Hf Hf O O O Hf O Hf O O O O Hf O Hf O O O O O O Yb O Yb O O O Yb Ra Yb O Ra O Ra Ra O O", "tags": "011101100111100111110100110110010101000001100110000011000111101100001101111222121222221211121211222122211122121111222122121211211211111122222121111111111111111111", "positions_angstrom": [[8.967, 6.445, 8.476], [7.334, 6.878, 13.565], [1.617, 3.276, 12.046], [5.02, 6.9, 9.904], [9.405, 0.626, 8.362], [8.293, 4.3, 13.086], [9.235, 4.854, 10.59], [9.169, 3.607, 6.607], [5.308, 5.463, 5.648], [5.347, 3.36, 13.457], [8.563, 8.882, 12.598], [7.504, 7.727, 12.199], [3.49, 7.858, 11.882], [7.286, 8.563, 8.24], [1.901, 3.538, 7.889], [0.817, 0.38, 12.25], [8.224, 10.534, 10.594], [2.034, 4.358, 9.247], [9.593, 10.337, 9.751], [2.797, 9.523, 9.986], [4.008, 9.13, 7.729], [3.596, 4.778, 9.474], [6.119, 5.39, 8.081], [0.86, 5.498, 9.15], [4.247, 0.138, 11.786], [8.887, 2.389, 11.394], [3.455, 10.267, 8.724], [7.656, 0.749, 13.162], [3.15, 9.409, 11.563], [6.698, 5.622, 6.529], [3.082, 10.198, 5.567], [0.295, 0.324, 10.708], [2.336, 0.606, 7.901], [8.752, 10.056, 13.69], [7.866, 4.524, 6.182], [1.656, 1.735, 12.478], [9.377, 0.523, 6.735], [7.292, 7.122, 6.174], [1.704, 3.716, 6.286], [3.676, 7.601, 5.433], [1.979, 0.696, 6.306], [1.853, 9.67, 12.468], [5.93, 8.121, 11.982], [3.804, 6.419, 7.613], [4.608, 0.813, 9.247], [4.361, 3.95, 12.359], [6.341, 1.652, 11.1], [8.884, 2.026, 6.283], [8.414, 7.812, 9.15], [9.402, 3.874, 8.192], [4.685, 5.792, 8.804], [0.396, 0.261, 6.158], [1.631, 3.372, 10.444], [2.786, 4.113, 12.795], [2.661, 4.949, 5.724], [9.754, 5.168, 9.097], [0.123, 4.007, 5.925], [0.234, 3.945, 12.533], [7.793, 1.23, 11.572], [4.873, 5.501, 12.069], [7.922, 7.35, 10.653], [7.172, 8.71, 6.606], [9.217, 3.903, 11.894], [4.19, 2.804, 11.164], [8.358, 9.813, 6.237], [4.127, 9.036, 6.112], [3.829, 6.07, 6.03], [2.122, 2.226, 5.73], [4.828, 7.039, 11.498], [4.805, 1.34, 10.797], [5.762, 9.239, 5.94], [9.705, 8.774, 9.364], [8.646, 4.076, 18.337], [2.424, 2.081, 16.684], [2.202, 1.645, 18.556], [4.087, 9.96, 23.024], [0.585, 6.079, 24.504], [2.334, 2.124, 24.127], [3.696, 6.317, 16.731], [7.582, 4.716, 23.034], [5.928, 5.904, 20.388], [2.335, 7.376, 24.132], [9.325, 6.126, 22.552], [7.587, 8.524, 24.558], [9.323, 0.876, 22.54], [0.585, 8.522, 24.554], [3.91, 9.789, 20.969], [0.584, 4.713, 23.029], [7.763, 1.964, 20.483], [8.196, 5.811, 15.937], [7.472, 9.979, 20.929], [5.838, 8.846, 22.743], [5.276, 5.382, 15.781], [2.334, 6.125, 22.548], [3.149, 6.672, 18.607], [8.067, 6.005, 17.873], [7.582, 3.271, 24.556], [7.584, 9.962, 23.024], [9.331, 3.6, 22.74], [9.951, 6.73, 20.468], [9.334, 8.846, 22.74], [0.583, 9.961, 23.025], [7.579, 0.829, 24.498], [10.212, 2.072, 19.649], [7.043, 8.873, 19.271], [1.156, 7.628, 20.366], [9.33, 2.125, 24.126], [5.833, 3.599, 22.742], [2.5, 0.574, 20.267], [5.836, 6.128, 22.55], [7.924, 7.135, 19.981], [9.933, 6.499, 18.471], [8.96, 3.553, 20.175], [2.432, 10.678, 16.206], [4.086, 0.826, 24.497], [2.336, 3.596, 22.737], [0.585, 3.269, 24.549], [9.303, 0.481, 20.417], [5.832, 0.876, 22.538], [4.085, 8.521, 24.554], [10.532, 4.836, 20.785], [2.335, 8.846, 22.74], [3.422, 4.117, 17.182], [5.836, 7.375, 24.136], [7.376, 7.949, 17.485], [5.416, 3.648, 17.184], [5.832, 2.122, 24.127], [7.536, 4.753, 20.96], [3.954, 1.898, 20.567], [0.576, 0.828, 24.496], [5.802, 1.277, 20.26], [0.648, 10.29, 20.892], [3.164, 8.006, 20.059], [6.142, 5.326, 18.402], [5.821, 2.584, 18.737], [0.73, 2.784, 16.044], [7.581, 6.079, 24.514], [9.333, 7.376, 24.136], [4.081, 3.268, 24.556], [4.085, 4.713, 23.031], [2.332, 0.874, 22.544], [4.294, 5.036, 20.92], [4.084, 6.078, 24.506], [5.739, 10.364, 18.764], [4.679, 8.048, 16.455], [8.881, 9.947, 18.764], [5.837, 1.581, 14.671], [2.036, 6.709, 15.874], [4.332, 10.076, 17.011], [5.88, 10.169, 15.433], [5.32, 7.764, 19.925], [10.17, 0.275, 13.364], [6.682, 8.211, 15.555], [0.208, 5.123, 15.093], [6.863, 4.905, 14.488], [2.777, 9.485, 18.808], [0.698, 8.689, 17.278], [6.88, 3.032, 15.78], [8.978, 1.705, 17.013], [2.318, 4.163, 19.644], [8.569, 9.591, 15.182], [4.486, 1.922, 16.232]]}, "run_times": ["melt and quench of 2 cells with the learned potential PET-MAD, 64 runs (162 atoms): 2,057 to 6,083 s each on 4 vCPUs (AMD EPYC, Intel Xeon).", "r²SCAN relaxation in VASP, 128 runs (162 atoms): 1,213 to 7,098 s each on 16 vCPUs (AMD EPYC, Intel Xeon).", "HSE06 single point in VASP, 4 runs (162 atoms): 1,849 to 2,240 s each on 16 vCPUs (AMD EPYC, Intel Xeon)."]}